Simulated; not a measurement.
{"series": "CH3* → CH2* + H* on Ru(10-15)", "what_changes": "the layer that covers the face", "about": "These values are gathered from the members' own records, and the series may have further members that aren't given here. A pair of members is compared in the methods that have both. The methods disagree on it if two put it in opposite orders, each by more than any stated margin, and it's otherwise too close to tell if one is within that margin. Signs are counted likewise. A percentage is null where the mean size is within the margin. Agreement between methods doesn't show that they're right.", "quantities": [{"quantity": "the top above the reactants, in eV", "methods_and_checks": ["Plane-wave PAW DFT. rev-vdW-DF2 made the structures and vibrations, from starts that learned potentials proposed, and r²SCAN+rVV10, optB88-vdW and RPBE are single points on those structures. optB88-vdW is close kin to rev-vdW-DF2, so their agreement shows little. RPBE has no dispersion, so it binds large fragments too weakly, to the slab and to each other. A star marks what is adsorbed. Energies are electronic, with no zero-point energy unless they say so. PET-MAD ran with D3 dispersion. A covered cell keeps its whole layer, and no barrier to getting through that is counted. Against 15 barriers of small molecules on Ru, Rh, Ir and NiAl, derived from measurements (three are those of functionals that match molecular beams, one of them RPBE), the mean absolute error was 0.41 eV (46% of the mean size) in rev-vdW-DF2, 0.50 (55%) in r²SCAN+rVV10, 0.35 (39%) in optB88-vdW and 0.16 (18%) in RPBE. On average rev-vdW-DF2 put the 7 from the gas 0.56 eV (77%) too low, the 5 splittings on the surface 0.29 eV (31%) too low and the 3 recombinations 0.28 eV (22%) too high. In rev-vdW-DF2, 29 differences between them of over 0.2 eV (0.87 on average) were 58% off, and 86% had the right sign. So rev-vdW-DF2 missed our pass mark (0.2 eV and 25%, with differences under 50% off and 85% right in sign). RPBE met it. Trends between faces are barely tested. No measured case had a halogen, a precursor or a large ligand, or was on Mo or a silicide. That check is of clean faces. Among spectators only two values were checked, water's binding among O on Ru and CO's barrier to burning among O on Rh (with 0.44 of a layer, against the measured 0.5), and the mean absolute error was 0.18 eV (20% of the mean size) in rev-vdW-DF2, 0.33 (37%) in r²SCAN+rVV10, 0.18 (21%) in optB88-vdW and 0.27 (30%) in RPBE. These are too few for a pass."], "members": [{"member": "none", "rev-vdW-DF2": 0.57, "r²SCAN+rVV10": 0.57, "optB88-vdW": 0.61, "RPBE": 0.63}, {"member": "CH3*, 10 in the cell, or 7.4 a nm²", "rev-vdW-DF2": 0.4, "r²SCAN+rVV10": 0.43, "optB88-vdW": 0.47, "RPBE": 0.48}], "agreement": {"margin": 0.05, "all methods but RPBE": {"on_each_member's_sign": {"agree": 2, "disagree": 0}, "on_each_pair's_order": {"agree": 1, "disagree": 0}}, "all methods": {"on_each_member's_sign": {"agree": 2, "disagree": 0}, "on_each_pair's_order": {"agree": 1, "disagree": 0}}, "r²SCAN+rVV10 against rev-vdW-DF2": {"on_each_member's_sign": {"agree": 2, "disagree": 0}, "on_each_pair's_order": {"agree": 1, "disagree": 0}, "mean_difference": 0.015, "mean_absolute_difference_as_percent_of_the_mean_size": 3.1, "mean_absolute_difference_in_changes_between_members_as_percent_of_their_mean_size": 17.6}, "optB88-vdW against rev-vdW-DF2": {"on_each_member's_sign": {"agree": 2, "disagree": 0}, "on_each_pair's_order": {"agree": 1, "disagree": 0}, "mean_difference": 0.055, "mean_absolute_difference_as_percent_of_the_mean_size": 11.3, "mean_absolute_difference_in_changes_between_members_as_percent_of_their_mean_size": 17.6}, "RPBE against rev-vdW-DF2": {"on_each_member's_sign": {"agree": 2, "disagree": 0}, "on_each_pair's_order": {"agree": 1, "disagree": 0}, "mean_difference": 0.07, "mean_absolute_difference_as_percent_of_the_mean_size": 14.4, "mean_absolute_difference_in_changes_between_members_as_percent_of_their_mean_size": 11.8}}}]}